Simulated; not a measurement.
{"formula": "VO(AsO4)", "space_group": "Pnma", "property": "elastic stiffness", "method": {"name": "r²SCAN, from the stresses under small strains with the atoms relaxed, at 0 K", "program": "dft", "known_error": "In our tests of r²SCAN on semiconductors and insulators without moments, the bulk modulus was typically 6% from the measured one (167 crystals), and the shear modulus 4%, mostly too high (57)."}, "notes": ["The remaining notes are on the crystal's structure and ground state.", "In our tests on thirteen oxides of pentavalent V, the gap in r²SCAN was from 13% narrower than the measured one to 30% wider, and more often wider."], "caution": "Some of these results are doubtful; see the notes after them.", "structure": {"cell": {"a": 7.812, "b": 6.337, "c": 7.328}, "sites": [["V", "4c", 0.1714, 0.25, 0.2364], ["As", "4c", 0.3805, 0.25, 0.6184], ["O", "4c", 0.0632, 0.25, 0.0027], ["O", "4c", 0.2016, 0.25, 0.4871], ["O", "4c", 0.3627, 0.25, 0.1696], ["O", "8d", 0.1207, 0.5401, 0.2572]], "relaxed_in": "r²SCAN", "starting_structure": "a calculated one from the Materials Cloud three-dimensional crystals database, as copied in the data set Massive Atomic Diversity"}, "values": {"bulk_modulus_GPa": null, "shear_modulus_GPa": null, "young_modulus_GPa": null, "poisson_ratio": null, "elastically_stable": null, "elastic_constants_GPa": null, "density_g_per_cm3": 3.77}, "ground_state": {"method": "r²SCAN", "program": "dft", "energy_above_hull_meV_per_atom": 0, "magnetic_order": "none"}, "notes_on_the_results": {"notes": ["A strain of about 1% moves atoms by up to 0.19 Å, too far for the stresses to be taken as linear in it, so there are no reliable elastic constants. The crystal is very soft along that motion, or unstable. Atoms of the site O1, counting that element's sites in the structure's order, move furthest, one of them roughly along b, under the strain ε₁ = −1%, ε₄ = −1.5% (x along a and y in the plane of a and b).", "A linear fit to the stresses all the same gives, in GPa, C₁₁ = 43.5, C₁₂ = 31.9, C₁₃ = 20.7, C₂₂ = 201, C₂₃ = 32.5, C₃₃ = 44.3, C₄₄ = 19.4, C₅₅ = 41.0, C₆₆ = 19.1 (atoms relaxed under strains of about 1%, x along a and y in the plane of a and b). Hill's mean of those gives a bulk modulus of 41.6 GPa and a shear modulus of 25.0 GPa. These numbers may be far off, and don't count as results."]}, "run_times": {"this_property": ["r²SCAN relaxation in a fixed cell for the elastic constants, 6 runs (28 atoms, 54 k-points): from 25 s (7 steps) to 49 s (10 steps) on 16 vCPUs (AMD EPYC), summing to 3.6 min."]}}